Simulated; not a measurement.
{"formula": "ScFeC2", "space_group": "P4/nmm", "property": "Bader charges", "method": {"name": "r²SCAN, with Bader's analysis of the density", "program": "our DFT code", "known_error": "In our tests on over 100 crystals, our DFT code's and VASP's mean charges of an element differed by 0.01 e in the median, and by about 0.3 e at most, in perchlorates, where our DFT code's match a calculation with all the electrons."}, "notes": ["Sites are numbered by element in the order of the structure's list, and are given only where an element's atoms differ by 0.05 e or more.", "A Bader charge is not an oxidation state: in a salt it's usually smaller, and in an alloy it also counts how the atoms share the space.", "Our own script averages the atoms' charges, and gives any maximum of the density on a bond between two like atoms of a non-metal or metalloid to those atoms.", "Electrons between the atoms, as in an electride, count as an atom's unless the density has a maximum there.", "The remaining notes are on the crystal's structure and ground state.", "r²SCAN puts the magnetic metals Cr, Fe and Co too low in energy beside many of their compounds, so one that has been made can seem unstable, most of all where that element is among its competing phases.", "r²SCAN can give a metal moments that are too large, or that the real one lacks, and can choose the wrong order."], "caution": "The crystal's structure or ground state is in some doubt; see the notes after the results.", "structure": {"origin_choice": 2, "cell": {"a": 3.328, "c": 7.491}, "sites": [["Sc", "2c", 0.25, 0.25, 0.3484], ["Fe", "2a", 0.75, 0.25, 0], ["C", "2c", 0.25, 0.25, 0.6421], ["C", "2c", 0.25, 0.25, 0.8266]], "relaxed_in": "r²SCAN", "starting_structure": "a calculated one from the Materials Project"}, "values": {"mean_charges_e": {"Sc": 1.74, "Fe": 0.47, "C": -1.11}, "charges_of_unlike_sites_e": {"C1": -1.22, "C2": -0.99}, "mean_basin_volumes_Å3": {"Sc": 9.3, "Fe": 10.3, "C": 10.9}}, "ground_state": {"method": "r²SCAN", "program": "our DFT code", "energy_above_hull_meV_per_atom": 39, "magnetic_order": "antiferromagnetic"}, "notes_on_the_results": {"notes": ["The remaining notes are on the crystal's structure and ground state.", "Learned potentials relaxed some other structures of this formula and put them higher, and DFT didn't calculate them, so one may still be lower."]}, "run_times": {"this_property": ["Our DFT code, r²SCAN single point with Bader charges (16 atoms, 512 k-points, spin-polarised): 18 s on 16 vCPUs (AMD EPYC)."]}}